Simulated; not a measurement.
{"formula": "Ti2FeNiSb2", "space_group": "R3m", "property": "surface energy and band edges", "of": {"face": "(1 0 -1 1)", "terminations": ["Fe, with Ti at 0.42 Å beneath it as cut", "Sb, with Ti at 0.88 Å and Ni at 1.34 Å beneath it as cut"]}, "method": {"name": "r²SCAN on a slab, with HSE06 for the band edges that are marked so", "program": "dft", "known_error": "In our tests on ten faces, ionisation energies were on average 0.4 eV off in HSE06 and 0.8 in r²SCAN, and up to 1.1 and 1.7 too low (MgO), and seven faces' affinities 0.3 and 0.4 eV off on average, and up to 0.9 and 1.2; the surface energy is untested."}, "notes": ["The slab has no spin, so any moment that Fe or Ni would take up at the face is left out.", "The band edges given are the crystal's own.", "The surface stress is rough: in our test on one face of a metal, it went from 0.8 to 1.9 N/m with the mesh and the thickness.", "The cut breaks 17.5 Ti–Sb (2.88 to 3.00 Å), 7.0 Fe–Sb (2.52 to 2.56 Å), 7.0 Ti–Fe (2.55 Å), 3.5 Ni–Sb (2.57 Å) and 3.5 Ti–Ni (2.57 Å) bonds per nm², for the two new faces together.", "The slab's two sides differ, so its energy and stress are their means, and any pair of numbers is in the order of the terminations.", "The slab is bare and stoichiometric. A learned potential (PET-OMat) chose its cut and starting positions, from which r²SCAN relaxed it, with its middle held. A reconstruction may have been missed.", "The values leave out spin–orbit coupling."], "caution": "Some of these results are doubtful; see the notes after them.", "structure": {"cell": {"a": 4.176, "c": 20.228}, "sites": [["Ti", "3a", 0, 0, 0], ["Ti", "3a", 0, 0, 0.4927], ["Fe", "3a", 0, 0, 0.1182], ["Ni", "3a", 0, 0, 0.6221], ["Sb", "3a", 0, 0, 0.2447], ["Sb", "3a", 0, 0, 0.7483]], "relaxed_in": "r²SCAN", "starting_structure": "a calculated one from the Materials Project", "slab": {"atoms": 36, "thickness_A": 21.4, "surface_cell": {"a": 4.18, "b": 7.16, "gamma": 107.0}}}, "values": {"mean_surface_energy_J_per_m2": 2.12, "ionisation_energy_eV": [3.81, 4.93], "electron_affinity_eV": [2.72, 3.83], "ionisation_energy_hse06_eV": [4.01, 5.21], "electron_affinity_hse06_eV": [2.5, 3.7], "work_function_eV": [3.48, 4.6], "mean_tensile_surface_stress_averaged_over_directions_N_per_m": 0.5, "outer_atoms_move_out_from_slab_middle_A": [{"Fe": -0.02}, {"Sb": -0.15}]}, "ground_state": {"method": "r²SCAN", "program": "dft", "energy_above_hull_meV_per_atom": 0, "magnetic_order": "none"}, "notes_on_the_results": {"notes": ["The slab has no gap, because its faces have states of their own or charge passes between them. Moments or a larger reconstruction could open a gap and lower the energy.", "HSE06 was run on a mesh that is coarse for a slab with no gap, so its band edges are less sure.", "Another cut of this face gives 2.1 J/m², as the mean of its two sides.", "The remaining notes are on the crystal's structure and ground state.", "Without spin–orbit coupling, a narrow gap in r²SCAN of a compound of Sb, Te, Hg or Tl can be too wide as well as too narrow."]}, "run_times": {"this_property": ["The learned potential PET-OMat, first guess at the structure, which DFT may not use (6 atoms): 7 s on 4 vCPUs (Intel Xeon).", "The learned potential PET-OMat, screening and relaxations of candidate slabs, 3 runs (at most 128 atoms): from 41 s (1 face) to 2.3 min (13 faces) on 16 vCPUs, summing to 3.7 min.", "r²SCAN single point, 12 runs: from 10 s (6 atoms, 100 k-points) to 3.2 min (6 atoms, 2,080 k-points) on 4 vCPUs (Intel Xeon), summing to 12 min.", "r²SCAN single point, 14 runs (cell with vacuum): from 18 s (42 atoms, 15 k-points) to 3.8 min (42 atoms, 104 k-points) on 16 vCPUs, summing to 20 min.", "r²SCAN relaxation in a fixed cell (12 atoms, 16 k-points, cell with vacuum, 5 steps): 24 s on 4 vCPUs (Intel Xeon).", "r²SCAN relaxation in a fixed cell, 11 runs (cell with vacuum): from 10 s (12 atoms, 81 k-points, 3 steps) to 1.8 min (24 atoms, 81 k-points, 5 steps) on 16 vCPUs, summing to 8.7 min.", "HSE06 single point with band energies (6 atoms, 196 k-points, bands at 4 k-points): 31 s on 16 vCPUs (AMD EPYC).", "r²SCAN single point with band energies, 2 runs (6 atoms, bands at 1 k-point): 6 s (64 k-points) and 10 s (196 k-points) on 4 vCPUs (Intel Xeon).", "r²SCAN single point with band energies (36 atoms, 104 k-points, bands at 32 k-points, cell with vacuum): 1.7 min on 16 vCPUs (AMD EPYC).", "HSE06 single point, 4 runs (cell with vacuum): from 22 s (12 atoms, 25 k-points) to 2.1 min (24 atoms, 15 k-points) on 16 vCPUs, summing to 5.8 min.", "Together these used 12 vCPU-hours.", "These runs were for 4 cuts of its faces together."]}}